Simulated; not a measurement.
{"formula": "Na4Au2BiAs", "space_group": "Amm2", "property": "band gap", "method": {"name": "HSE06, without phonons or spin–orbit coupling, but for the values that name the coupling", "program": "dft", "known_error": "In our tests on 56 compounds of Tl, Pb or Bi, HSE06 without spin–orbit coupling missed the measured gap by 0.5 eV on average, and was usually too wide."}, "notes": ["HSE06's band edges were sought on its k-mesh, at points where the ground state's bands lie at or near their edges, and where its own levels pointed to a narrower gap. So a place that symmetry doesn't fix is usually taken from those bands, and is only rough.", "The change that spin–orbit coupling makes to the gap is from HSE06 made self-consistent with it.", "In our tests on 16 gaps under 4 eV, HSE06 with the coupling was 0.2 eV narrower than measured on average, and it can be 1 eV narrower in an ionic crystal.", "Coordinates of k are in the reciprocal axes of the conventional cell.", "The remaining notes are on the crystal's structure and ground state.", "The ground state's two gaps alone don't show whether spin–orbit coupling has inverted the bands."], "caution": "Some of these results are doubtful; see the notes after them.", "structure": {"cell": {"a": 5.787, "b": 9.127, "c": 7.46}, "sites": [["Na", "4d", 0, 0.1744, 0], ["Na", "4e", 0.5, 0.1868, 0.315], ["Au", "4c", 0.2502, 0, 0.688], ["Bi", "2a", 0, 0, 0.3711], ["As", "2b", 0.5, 0, 0.9632]], "relaxed_in": "r²SCAN", "starting_structure": "a calculated one from the Open Quantum Materials Database"}, "values": {"band_gap_eV": 0.72, "gap_type": "indirect, but nearly direct", "valence_top_at": "near k = (0, 0, 0.57)", "conduction_bottom_at": "zone-boundary point k = (0, 1, 0)", "least_direct_gap_eV": 0.74, "least_direct_gap_at": "zone-boundary point k = (0, 1, 0)", "band_gap_with_spin_orbit_eV": 0.49, "gap_type_with_spin_orbit": "direct, or nearly so", "least_direct_gap_with_spin_orbit_eV": 0.49}, "ground_state": {"method": "r²SCAN", "program": "dft", "energy_above_hull_meV_per_atom": 11, "band_gap_eV": 0.55, "band_gap_with_spin_orbit_eV": 0.36, "magnetic_order": "none"}, "notes_on_the_results": {"notes": ["In so narrow a gap the coupling may have inverted the bands, which this calculation doesn't check."]}, "run_times": {"this_property": ["HSE06 single point with band energies, 2 runs (8 atoms): 27 s (60 k-points, bands at 9 k-points) and 33 s (105 k-points, bands at 8 k-points) on 16 vCPUs (Intel Xeon).", "HSE06+SOC single point with band energies (8 atoms, 60 k-points, bands at 3 k-points): 92 s on 16 vCPUs (AMD EPYC).", "Together these used 41 vCPU-minutes."]}}